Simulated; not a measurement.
{"title": "Zr dissolved in WSi₂", "series": ["Guests in WSi₂, on the Si site", "Guests in WSi₂, on the W site", "Zr in silicides, on a metal's site", "Zr in silicides, on a non-metal's site"], "method": "Plane-wave PAW DFT in our DFT code, in a neutral periodic cell of the ideal crystal, of fixed size, at 0 K, with no zero-point energy or spin–orbit coupling. The learned potential PET-OMat-S 1.0 proposed starting structures, and gives none of the values. r²SCAN relaxed them with quicker settings: a 2×2×2 k-mesh, a smearing of 0.2 eV, coarser grids, larger cores for a host's late metals, and plane waves that fade out around 390 eV. r²SCAN's energies are single points at those structures, on a 5×5×5 mesh (interpolated from a coarser one) with that cutoff at 390 eV and a search for lower electronic and magnetic states, and are extrapolated from a smearing of 0.1 eV to none. PBEsol, RPBE and optB86b-vdW gave single points on the coarse mesh, with spin only where r²SCAN has moments and with those structures stretched to each one's own lattice, and take r²SCAN's correction for the mesh.", "definitions": "A solution energy is that of putting one guest atom in the crystal, and is positive where that costs energy. The guest comes from hexagonal close-packed Zr. A removed host atom goes to a reservoir at either of two limits. Each is where the host meets that pure element (body-centred cubic W; diamond-cubic Si) or, if that comes first, where the other element's vacancies cost nothing. Each method has its own limits, which are named as in r²SCAN. These are outer bounds, which ignore antisites, the host's other compounds and any that the guest would form. A relaxation volume is by how much the defect would swell the crystal at a fixed shape (which the bulk modulus also assumes), from the cell's pressure. The strain energy is roughly what that swelling would take off the solution energy, and hasn't been taken off. A route's highest saddle includes the making of any vacancy, and so is its activation energy in equilibrium, along its easiest direction. Routes and sites that aren't listed aren't compared, and may be lower.", "known_errors": "These solution energies haven't been checked against measurements. In compounds, activation energies were on average 51% off the measured ones, and 9 of 10 were too high. That misses our mark for the values. In tests, a final mesh 1.6 times as dense moved 9 solution energies by 0.03 eV on average (0.9% of their size, and 0.06 eV at most). Cells of twice the size moved 15 solution energies by 0.05 eV on average (1.4% of their size, and 0.19 eV at most). VASP in our DFT code's place moved 9 solution energies by 0.01 eV on average (0.3% of their size, and 0.03 eV at most).", "doubts": ["Some of these results are doubtful; see the notes after them."], "host": {"name": "WSi₂", "structure": "tetragonal MoSi₂ type", "space_group": "I4/mmm (139)", "r²SCAN lattice constants, Å": [3.212, 3.212, 7.804], "r²SCAN bulk modulus, GPa": 234, "supercell": "192 sites, at least 15.03 Å from their images", "formation energy, eV per atom": {"r²SCAN": -0.31, "PBEsol": -0.45, "RPBE": -0.3, "optB86b-vdW": -0.31}, "r²SCAN mean Bader charges, e": {"W": 0.09, "Si": -0.04}, "r²SCAN chemical potentials, in eV from the pure elements'": {"W-rich": {"W": 0.0, "Si": -0.47}, "Si-rich": {"W": -0.94, "Si": 0.0}}}, "sites": {"on the W site": {"solution energy, eV": {"against pure W": {"r²SCAN": 0.58, "PBEsol": 0.32, "RPBE": 0.3, "optB86b-vdW": 0.23}, "W-rich": {"r²SCAN": 0.58, "PBEsol": 0.32, "RPBE": 0.3, "optB86b-vdW": 0.23}, "Si-rich": {"r²SCAN": -0.36, "PBEsol": -1.02, "RPBE": -0.61, "optB86b-vdW": -0.69}}, "agreement": "r²SCAN, PBEsol, RPBE and optB86b-vdW put its value against pure W from 0.23 to 0.58 eV, a spread of 60% of r²SCAN's value.", "in r²SCAN": {"guest's nearest atoms' distances, Å": {"Si": [2.63, 2.63, 2.65, 2.65, 2.65, 2.65, 2.65, 2.65, 2.65, 2.65], "W": [3.24, 3.24, 3.24, 3.24]}, "guest's Bader charge, e": 1.16, "guest's Bader volume, Å³": 12.0, "guest's moment, μB": 0.0, "relaxation volume, Å³": 7.6, "those distances in the perfect crystal, Å": {"Si": [2.61, 2.61, 2.61, 2.61, 2.61, 2.61, 2.61, 2.61, 2.61, 2.61], "W": [3.21, 3.21, 3.21, 3.21]}, "guest's distance from the site, Å": 0.0, "largest move of a host atom, Å": 0.04, "strain energy of the fixed cell, eV": 0.02, "atoms around the guest (x y z from it, Å)": "Si 0.00 0.00 -2.63; Si 0.00 0.00 2.63; Si 1.63 1.63 -1.30; Si 1.63 -1.63 -1.30; Si 1.63 1.63 1.30; Si -1.63 1.63 -1.30; Si -1.63 -1.63 -1.30; Si 1.63 -1.63 1.30; Si -1.63 1.63 1.31; Si -1.63 -1.63 1.31; W 3.24 0.00 0.00; W -3.24 0.00 0.00; W 0.00 3.24 0.00; W 0.00 -3.24 0.00"}}, "on the Si site": {"solution energy, eV": {"against pure Si": {"r²SCAN": 2.36, "PBEsol": 2.48, "RPBE": 2.2, "optB86b-vdW": 2.1}, "W-rich": {"r²SCAN": 1.89, "PBEsol": 1.81, "RPBE": 1.74, "optB86b-vdW": 1.64}, "Si-rich": {"r²SCAN": 2.36, "PBEsol": 2.48, "RPBE": 2.2, "optB86b-vdW": 2.1}}, "agreement": "r²SCAN, PBEsol, RPBE and optB86b-vdW put its value against pure Si from 2.10 to 2.48 eV, a spread of 16% of r²SCAN's value.", "in r²SCAN": {"guest's nearest atoms' distances, Å": {"Si": [2.67, 2.7, 2.7, 2.7, 2.7, 3.18, 3.18, 3.18, 3.18], "W": [2.68, 2.73, 2.73, 2.73, 2.73]}, "guest's Bader charge, e": 1.42, "guest's Bader volume, Å³": 11.6, "guest's moment, μB": 0.0, "relaxation volume, Å³": 12.5, "those distances in the perfect crystal, Å": {"Si": [2.58, 2.63, 2.63, 2.63, 2.63, 3.21, 3.21, 3.21, 3.21], "W": [2.61, 2.61, 2.61, 2.61, 2.61]}, "guest's distance from the site, Å": 0.04, "largest move of a host atom, Å": 0.11, "strain energy of the fixed cell, eV": 0.04, "atoms around the guest (x y z from it, Å)": "Si 0.00 0.00 2.67; W 0.00 0.00 -2.68; Si 1.66 -1.66 -1.34; Si -1.66 -1.66 -1.34; Si 1.66 1.66 -1.34; Si -1.66 1.66 -1.34; W 1.66 -1.65 1.40; W -1.66 -1.65 1.40; W 1.66 1.66 1.40; W -1.66 1.66 1.40; Si 0.00 -3.18 0.05; Si 3.18 0.00 0.05; Si -3.18 0.00 0.05; Si 0.00 3.18 0.05"}}}, "compared": {"W-rich": {"lowest of these sites": {"r²SCAN": "W site", "PBEsol": "W site", "RPBE": "W site", "optB86b-vdW": "W site"}, "each route's highest saddle over the guest on its lowest site, eV": {"by W vacancies": {"r²SCAN": 10.18, "PBEsol": 9.85, "RPBE": 9.21, "optB86b-vdW": 9.38}}}, "Si-rich": {"lowest of these sites": {"r²SCAN": "W site", "PBEsol": "W site", "RPBE": "W site", "optB86b-vdW": "W site"}, "each route's highest saddle over the guest on its lowest site, eV": {"by W vacancies": {"r²SCAN": 9.25, "PBEsol": 8.51, "RPBE": 8.3, "optB86b-vdW": 8.46}}}}, "notes_on_the_results": {"doubts": ["The route by W vacancies has doubts, which its own record lists."]}, "run_times": ["r²SCAN relaxation of the perfect supercell, in our DFT code (192 atoms): 130 s on 16 vCPUs (AMD EPYC).", "r²SCAN single points at the full cutoff, on the fine mesh with a search for lower electronic states, and on the coarse mesh, in our DFT code, 3 runs (192 atoms): 956 to 1,542 s each on 32 vCPUs (AMD EPYC).", "single points in PBEsol, RPBE, optB86b-vdW, in our DFT code, 3 runs (192 atoms): 189 to 509 s each on 8 vCPUs (AMD EPYC, Intel Xeon).", "relaxations of a reference crystal or molecule in each functional, in our DFT code, 8 runs (1 to 8 atoms): 4 to 53 s each on 8 vCPUs (AMD EPYC).", "a search for single sites' forms with the learned potential PET-OMat-S 1.0, which only proposes structures, 2 runs (192 atoms): 96 to 111 s each on 4 vCPUs (AMD EPYC).", "r²SCAN relaxations of one site, in our DFT code, 2 runs (192 atoms): 186 to 199 s each on 8 vCPUs (AMD EPYC)."]}